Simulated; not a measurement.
{"formula": "CaZn6Al", "space_group": "P4/mmm", "property": "plasma frequency and Fermi velocity", "method": {"name": "r²SCAN", "program": "The DFT code and BoltzTraP2 26.3.1", "known_error": "In our tests on 28 metals, its plasma frequencies missed the measured ones by 13% in the median and were mostly too high, most of all in the magnets Fe and FeSn, at 1.7 and 2.6 times the measured."}, "notes": ["BoltzTraP2 interpolated the bands from 864 irreducible k-points. The sums over the Fermi surface are at 300 K, without spin–orbit coupling. The plasma frequency is Drude's, unscreened. All electrons are taken to have one mean free path λ, which isn't calculated. Correlations that make electrons heavier are left out."], "values": {"plasma_frequency_eV": 6.88, "rms_fermi_velocity_1e5_m_per_s": 9.72, "resistivity_times_mean_free_path_1e-16_ohm_m2": 10.4, "lowest_plasma_frequency_eV": 5.81, "highest_plasma_frequency_eV": 7.36, "resistivity_times_mean_free_path_along_best_axis_1e-16_ohm_m2": 8.95, "resistivity_times_mean_free_path_along_worst_axis_1e-16_ohm_m2": 15.2}, "structure": {"cell": {"a": 4.177, "c": 8.304}, "sites": [["Ca", "1a", 0, 0, 0], ["Zn", "2h", 0.5, 0.5, 0.1479], ["Zn", "4i", 0, 0.5, 0.3211], ["Al", "1b", 0, 0, 0.5]], "relaxed_in": "r²SCAN", "starting_structure": "a calculated one from the Alexandria database"}, "ground_state": {"method": "r²SCAN", "program": "dft", "energy_above_hull_meV_per_atom": 134, "magnetic_order": "none"}, "notes_on_the_results": {"notes": ["The plasma frequency is 7.36 eV in the ab plane and 5.81 along c, with a root mean square of 6.88. On their own k-mesh, these sums have 0.35 states per eV and atom at the Fermi level.", "The resistivity times λ is 8.95 × 10⁻¹⁶ Ω m² in the ab plane and 15.2 along c, with a harmonic mean of 10.4."]}, "run_times": {"this_property": ["r²SCAN single point with band energies, 2 runs (8 atoms, 294 k-points): 14 s (bands at 60 k-points) and 14 s (bands at 147 k-points) on 4 vCPUs (Intel Xeon).", "r²SCAN single point with band energies, 5 runs (8 atoms, 294 k-points): from 6 s to 12 s (both of those: bands at 320 k-points) on 16 vCPUs, summing to 45 s.", "BoltzTraP2, band interpolation and Boltzmann transport, 4 runs (8 atoms): from 12 s (6 bands, 147 irreducible k-points) to 17 s (6 bands, 864 irreducible k-points) on 4 vCPUs (AMD EPYC), summing to 56 s.", "Together these used 18 vCPU-minutes."]}}